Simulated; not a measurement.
{"formula": "Rb2EuGaSi4O12", "space_group": "C2/c", "property": "relaxed structure and formation energy", "method": {"name": "r²SCAN", "program": "dft", "known_error": "On oxides and halides in our tests, it missed measured formation enthalpies by 0.07 eV per atom and volumes by 1% on average. Its competing phases and elements may have used any of our builds. Put on one zero, their energies agreed within 0.13 meV per atom in nine of ten, but about one magnetic run in fifty ended in another state."}, "notes": ["A learned potential took the relaxation's first steps, and DFT finished it. No distortion of lower symmetry was looked for, except any that an order of spins or orbitals brings, so the crystal may be unstable against one.", "The hull is built from a list of measured and predicted phases of these elements, in the same method. Most of those were relaxed by a learned potential and then loosely by DFT, which in a few left the potential's cell as it was.", "A label such as Rb1 counts that element's sites, in the structure's order.", "Our list of phases has no other structure of this formula, so none was compared.", "r²SCAN puts Eu's filled 4f levels too high, which narrows the gap of a compound of divalent Eu or closes it, and its volume can be 5% too small. It also binds trivalent Eu too weakly, by about 0.6 eV for each Eu atom beyond its usual error, in our test against measurement.", "Beside the open 4f shell of trivalent Ce, Eu or Yb, the gap in r²SCAN usually opens at the 4f levels, and was 4 to 8 times too narrow in our tests on five oxides.", "r²SCAN can choose the wrong magnetic order, or give one to a crystal that really has none."], "caution": "Some of these results are doubtful; see the notes after them.", "structure": {"cell": {"a": 27.12, "b": 7.354, "c": 14.936, "beta": 123.51}, "sites": [["Rb", "8f", 0.0348, 0.237, 0.4544], ["Rb", "8f", 0.1917, 0.0039, 0.9647], ["Eu", "8f", 0.231, 0.2179, 0.7501], ["Ga", "8f", 0.0694, 0.1991, 0.7258], ["Si", "8f", 0.0625, 0.2694, 0.9229], ["Si", "8f", 0.1194, 0.1404, 0.1617], ["Si", "8f", 0.1618, 0.4753, 0.2961], ["Si", "8f", 0.167, 0.4713, 0.5082], ["O", "8f", 0.005, 0.3237, 0.6201], ["O", "8f", 0.0675, 0.1381, 0.8417], ["O", "8f", 0.0727, 0.0101, 0.1655], ["O", "8f", 0.0927, 0.1536, 0.0334], ["O", "8f", 0.0974, 0.4598, 0.9427], ["O", "8f", 0.1124, 0.3426, 0.201], ["O", "8f", 0.1395, 0.3143, 0.7717], ["O", "8f", 0.1717, 0.2946, 0.5755], ["O", "8f", 0.1754, 0.4035, 0.4113], ["O", "8f", 0.1871, 0.0767, 0.2287], ["O", "8f", 0.212, 0.3653, 0.0741], ["O", "8f", 0.2221, 0.4789, 0.3]], "relaxed_in": "r²SCAN", "before_relaxation": {"source": "a measured one from the Crystallography Open Database", "space_group": "C2/c", "cell": {"a": 27.018, "b": 7.343, "c": 14.929, "beta": 123.4}, "sites": [["Rb", "8f", 0.0354, 0.2394, 0.4555], ["Rb", "8f", 0.1917, 0.002, 0.9649], ["Eu", "8f", 0.2308, 0.2173, 0.7501], ["Ga", "8f", 0.0701, 0.1967, 0.7276], ["Si", "8f", 0.0619, 0.2684, 0.9229], ["Si", "8f", 0.1188, 0.1423, 0.161], ["Si", "8f", 0.1615, 0.4776, 0.2951], ["Si", "8f", 0.167, 0.4733, 0.5079], ["O", "8f", 0.0062, 0.3239, 0.6245], ["O", "8f", 0.069, 0.138, 0.8441], ["O", "8f", 0.0739, 0.0133, 0.1699], ["O", "8f", 0.0894, 0.1535, 0.0323], ["O", "8f", 0.0977, 0.4575, 0.945], ["O", "8f", 0.1125, 0.3449, 0.2004], ["O", "8f", 0.1399, 0.3117, 0.7698], ["O", "8f", 0.1725, 0.2956, 0.575], ["O", "8f", 0.1742, 0.4072, 0.4094], ["O", "8f", 0.1864, 0.0783, 0.2244], ["O", "8f", 0.2122, 0.3652, 0.0735], ["O", "8f", 0.222, 0.4809, 0.299]]}}, "values": {"formation_energy_eV_per_atom": -2.864, "energy_above_hull_meV_per_atom": 0, "cohesive_energy_eV_per_atom": 5.83, "band_gap_eV": 0.75, "gap_is_direct": true, "least_direct_gap_eV": 0.75, "density_g_per_cm3": 3.73, "volume_Å3_per_atom": 15.52, "magnetic_order": "ferromagnetic", "kind_of_order_is_decided_in_this_method": false, "net_moment_μB_per_formula_unit": 6.0, "dimensions_of_bonding": 3, "is_polar": false, "nearest_neighbours_Å": {"Si–O": 1.6, "Ga–O": 1.81, "Eu–O": 2.25, "Rb–O": 2.87}, "neighbours": {"Rb1": "10 O at 2.87 to 3.61 Å and 2 Si at 3.60 and 3.65 Å [1 more O at 4.00 Å]", "Rb2": "10 O at 2.96 to 3.54 Å [1 more O at 3.80 Å]", "Eu": "7 O at 2.25 to 2.77 Å [distorted EuO₇ pentagonal bipyramid]", "Ga": "4 O (1 at 1.81, 1 at 1.82 and 2 at 1.83 Å) [GaO₄ tetrahedron, angles 105 to 116°]", "Si1, Si2, Si3 and Si4": "4 O at 1.60 to 1.66 Å [SiO₄ tetrahedron, angles 103 to 117°]", "O1 and O3": "1 Si at 1.61 to 1.62 Å, 1 Ga at 1.81 to 1.83 Å (Si–O–Ga 123 to 141°) and 2 Rb at 2.95 to 3.39 Å", "O2": "1 Si at 1.61 Å, 1 Ga at 1.82 Å (Si–O–Ga 129°) and 2 Rb at 2.98 and 3.59 Å", "O4": "2 Si at 1.62 and 1.64 Å (151° apart) and 3 Rb (1 at 3.17, 1 at 3.54 and 1 at 3.61 Å)", "O5": "2 Si at 1.62 and 1.65 Å (137° apart) and 1 Rb at 2.87 Å", "O6": "2 Si at 1.63 and 1.65 Å (130° apart) and 1 Rb at 3.42 Å", "O7": "1 Si at 1.63 Å, 1 Ga at 1.83 Å (Si–O–Ga 135°), 1 Eu at 2.77 Å and 1 Rb at 3.32 Å", "O8 and O11": "1 Si at 1.60 Å, 1 Eu at 2.25 to 2.28 Å and 2 Rb at 2.97 to 3.13 Å", "O9": "2 Si at 1.64 and 1.66 Å (139° apart) and 2 Rb at 3.07 and 3.10 Å", "O10": "1 Si at 1.60 Å, 2 Eu at 2.41 and 2.56 Å and 1 Rb at 3.51 Å", "O12": "1 Si at 1.60 Å, 2 Eu at 2.31 and 2.40 Å and 1 Rb at 2.96 Å"}, "shortest_distances_of_other_pairs_Å": {"Si–Si": 2.98, "Ga–Si": 3.04, "Eu–Si": 3.24, "Rb–Ga": 3.57, "Eu–Eu": 3.82}, "lowest_mixture_of_other_formulas": [{"formula": "RbGaSi3O8", "space_group": "P-1", "share_of_atoms": 0.621, "formation_energy_eV_per_atom": -2.796, "structure_is_by_analogy": true}, {"formula": "Rb3EuSi2O7", "space_group": "P6_3/mmc", "share_of_atoms": 0.217, "formation_energy_eV_per_atom": -2.76, "structure_is_by_analogy": true}, {"formula": "Eu5Si3O13", "space_group": "P6_3/m", "share_of_atoms": 0.14, "formation_energy_eV_per_atom": -3.287, "structure_is_from": "the Materials Project"}, {"formula": "Rb2Ga2Si3O10", "space_group": "C2", "share_of_atoms": 0.019, "formation_energy_eV_per_atom": -2.653, "structure_is_by_analogy": true}, {"formula": "O2", "space_group": "C2/m", "share_of_atoms": 0.003, "formation_energy_eV_per_atom": -0.028, "structure_is_from": "the Materials Project"}], "energy_above_that_mixture_meV_per_atom": -19}, "measured": ["Measured at 298 K: a = 27.018 Å, b = 7.343 Å, c = 14.929 Å and β = 123.40° (Lee et al., Inorganic Chemistry, 2008; COD 4304855). The relaxed volume is 0.5% larger. In the measured cell, the relaxed fractional coordinates put every atom within 0.09 Å of its measured place.", "Measured: volume 15.45 Å³/atom (293 K, diffraction)."], "notes_on_the_results": {"notes": ["The lowest orders that were compared lie within 1 meV per magnetic atom of each other, so in this method the crystal would order only below about 10 K, if at all, unless other pairs of spins couple more strongly.", "Through its 7 O, Eu shares edges with 2 Eu and 1 Si, and corners with 1 Ga and 5 Si. Through its 4 O, Ga shares corners with 1 Eu and 4 Si. Through its 4 O, each Si shares an edge with 0 to 1 Eu, and corners with 0 to 2 Eu, 0 to 2 Ga and 2 Si (Si–O–Si 130 to 151°). That count leaves out Rb.", "The formation energy is relative to bcc Rb, distorted bcc Eu (antiferromagnetic in r²SCAN), α-Ga, diamond Si and O₂ molecules.", "The relaxed crystal is itself among the listed phases, one from the Materials Project, and the Materials Project or the COD lists a sample in its space group.", "Its Eu has a moment of about 6 μB, which marks it as trivalent, or nearly so. The real trivalent ion has no moment in its ground state, since its orbital moment, which is left out here, cancels its spin. r²SCAN also puts its one empty majority-spin 4f level at or just above the Fermi level, which closes any real gap or makes it far too narrow.", "The magnetic order is undecided, since the lowest states are too close to rank with confidence.", "The band gap is direct, at Γ. Both edges of the gap belong to the majority spin. The conduction bands are as low at the zone-boundary point k = (0.5, 0.5, −0.5), to within 0.01 eV. Here k is in the reciprocal axes of the conventional cell."]}, "run_times": {"relaxation_and_ground_state": ["The learned potential PET-OMat, first guess at the structure, which DFT may not use (80 atoms): 21 s on 4 vCPUs (AMD EPYC).", "r²SCAN single point, 17 runs (spin-polarised): from 25 s (80 atoms, 16 k-points, light settings) to 9.2 min (80 atoms, 40 k-points) on 16 vCPUs, summing to 36 min.", "r²SCAN relaxation (80 atoms, 24 k-points, spin-polarised, 7 steps): 92 s on 16 vCPUs (AMD EPYC).", "r²SCAN single point with band energies, 2 runs (80 atoms, 40 k-points, spin-polarised): 2.4 min (bands at 34 k-points) and 4.4 min (bands at 35 k-points) on 16 vCPUs (Intel Xeon).", "Together these used 12 vCPU-hours."]}}